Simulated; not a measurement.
{"formula": "Ba3NpO6", "space_group": "C2/m", "property": "magnetic ground state among collinear orders", "method": {"name": "r²SCAN+U (U = 1 eV on Np)", "program": "dft", "known_error": "Our tests don't give its error for the magnetic order of a compound of Np or Pu, and it can choose the wrong order, or give one to a crystal that really has none."}, "notes": ["The moments are spins alone, and a site's is that within a sphere whose radius is about 0.4 of its atom's shortest bond.", "A label such as O1 counts that element's sites, in the structure's order.", "The values with spin–orbit coupling rest on a further run, with no atom moved and the spins started along c. All the others leave it out. A small change in an actinide's spin doesn't show that the coupling matters little.", "The moments on neptunium are the spins alone, without the orbital moment, which opposes the spin and is usually as large or larger. The real moments on neptunium, and their order, may be quite different, or they may vanish.", "With spin–orbit coupling a gap in r²SCAN+U is usually too narrow, so it needn't be nearer the real one than the gap without."], "caution": "Some of these results are doubtful; see the notes after them.", "structure": {"cell": {"a": 10.888, "b": 6.306, "c": 6.451, "beta": 123.92}, "sites": [["Ba", "2a", 0, 0, 0], ["Ba", "4i", 0.2458, 0, 0.7265], ["Np", "2d", 0, 0.5, 0.5], ["O", "4i", 0.2884, 0, 0.1768], ["O", "8j", 0.067, 0.2708, 0.3514]], "relaxed_in": "r²SCAN+U (U = 1 eV on Np)", "starting_structure": "a calculated one from the Alexandria database"}, "values": {"magnetic_order": "antiferromagnetic", "kind_of_order_is_decided_in_this_method": true, "net_moment_μB_per_formula_unit": 0.0, "site_moments_μB": {"Np": [1.07, -1.07], "O1": [0.05, -0.05], "O2": [0.05, -0.05]}, "with_spin_orbit": {"sizes_of_spin_moments_μB": {"Np": 0.99}}, "without_it_on_the_same_k_points": {"sizes_of_spin_moments_μB": {"Np": 1.07}}, "list_of_orders": [{"order": "the ground state's order (spins opposed in 2/3 of the Np–Np pairs at 6.30 Å, none at 6.45 Å and half at 6.48 Å)", "energy_meV_per_magnetic_atom": -0.6}, {"order": "spins opposed in none of the Np–Np pairs at 6.30 Å, all at 6.45 Å and all at 6.48 Å", "energy_meV_per_magnetic_atom": -0.5}, {"order": "spins opposed in 2/3 of the Np–Np pairs at 6.30 Å, all at 6.45 Å and none at 6.48 Å", "energy_meV_per_magnetic_atom": -0.5}, {"order": "parallel spins", "energy_meV_per_magnetic_atom": 0}]}, "ground_state": {"method": "r²SCAN+U", "program": "dft", "energy_above_hull_meV_per_atom": 10}, "notes_on_the_results": {"notes": ["By their coarse meshes of k-points, the list's energies can be several meV off.", "The lowest orders that were compared lie within 1 meV per magnetic atom of each other, so in this method the crystal would order only below about 10 K, if at all, unless other pairs of spins couple more strongly.", "The crystal lies 10 meV per atom above another structure of this formula, one from our own calculations in space group P2_1/c.", "Spins are opposed in 2/3 of the Np–Np pairs at 6.30 Å and in none at 6.45 Å. The spins form alternating (110) layers, 5.2 Å apart. With its spins parallel, the net moment is 1.00 μB per formula unit, which counts the spin outside the spheres too.", "This is the lowest state found from seven collinear starts. The list's distances and energies, per Np, are from rougher runs with fewer k-points, on the structure relaxed from parallel spins. With the full k-points, and relaxed only where that promised a gain, this state lies 0.5 meV per Np below parallel spins. Relaxing this order promised next to no gain, so its structure is the one to which the parallel start relaxed. The list leaves out further states, from 0.0 up.", "The electrons with a U may settle in several states, and this is the lowest that a search found in this cell."]}}